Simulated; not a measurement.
{"material": "amorphous Al₀.₇Ta₀.₃O₁.₈ on SiGe₃", "family": "amorphous insulators on silicon, germanium and other cubic channels", "design": {"channel": "SiGe3", "host": "Al", "guest": "Ta", "share": 0.3, "nitrogen": 0}, "what": "one periodic stack of amorphous Al₀.₇Ta₀.₃O₁.₈ and SiGe₃(001), with two interfaces", "formula": "Al35Ta15Ge64O106Si24", "method": "A stack is periodic, with two abrupt interfaces on SiGe₃(001), and has no native oxide, interlayer, hydrogen or fixed charge. The insulator has just enough extra anions to take the electrons of the faces' cut bonds. The channel is an unstrained, ordered cell of eight atoms, and not a random alloy. The insulator was melted and quenched between the faces by the learned potential PET-MAD, with every mass set to 25 u, under restraints that keep the channel whole, its back bonds free of anions, the anions apart and the film unpolarised. Then r²SCAN relaxed it for up to about eight steps at one k-point, with the channel's inner planes held, and lined up the two sides by the potentials at their atoms. The insulator's edges are medians over 6 cells of the glass alone, which PET-MAD quenched and r²SCAN relaxed. They are from PBE0 with 1/ε∞ of exact exchange, in one snapshot of PET-MAD's zero-point and 300 K vibrations. The channel's edges are HSE06's at r²SCAN's lattice, with the valence edge raised as spin–orbit coupling raises r²SCAN's. The code is our DFT code, but for the channel's lattice and spin–orbit shift and the glass's ε∞, which are VASP's.", "check_against_measurements": {"summary": "This method failed its check, against internal photoemission from one group on 12 channels and photoemission from seven groups on silicon. Between channels, a change in the insulator's conduction edge over the channel's valence edge was 0.68 eV off (root mean square), where 0.5 was allowed and predicting no change gives 0.70. A change of insulator was 0.69 eV off for electrons, against 0.64, and 0.87 for holes, against 0.92. Without silica, both were about twice as far off as predicting no change. Against internal photoemission, the conduction edges of insulators other than silica lay 0.5 eV too low on silicon, on average, and 0.5 eV too high on germanium. Barriers for holes were 0.7 eV too high on average, and Al₂O₃'s and HfO₂'s on silicon 0.9 to 2.3 eV too high. Nine of the alloy channels weren't compared, SiGe among them. The channel's gap, which the barrier for electrons subtracts, is unchecked, as are the density, the permittivity and the bonds.", "properties": {}}, "caveats": ["The potential feels no long-range field, and it sets where the ions near the interface end up, and so the interface's dipole. Melting eight pairs again in r²SCAN moved their mean barriers by up to 0.7 eV, and the standard errors leave that out.", "A stack has a gap if r²SCAN gives it over 0.3 eV at its one k-point. The others are averaged in, and the mean is unsound if they are the majority.", "By our own rule, a cell is partly crystallised if its cations' strongest Bragg peak is over half a perfect crystal's. Glassy ones have 0.15 to 0.4 of it, and some lie between.", "The hybrid's gaps of these glasses can miss those of real films by about 2 eV either way. Silica's is 9.9 eV against a measured 8.9 (Afanas'ev and Stesmans, 2000)."], "this_stack": {"electron_barrier_ev": 2.319, "hole_barrier_ev": 3.507, "r2scan_gap_at_one_k_point_ev": 0.542}, "mean_of_all_stacks": {"electron_barrier_ev": 2.256, "hole_barrier_ev": 3.57, "percent_with_a_gap": 90.0}, "partly_crystallised": false, "strongest_bragg_peak_of_the_cations": 0.186, "mean_atom_of_the_channel_faces": {"bonds_to_insulator_anions": 1.938, "bonds_to_insulator_cations": 0.0, "bonds_along_the_face": 0.0, "share_with_under_four_bonds": 0.062}, "largest_force_left_ev_angstrom": 0.064, "quench_ps": 14.1, "structure_from_learned_potential": {"lattice_angstrom": [[11.229, 0.0, 0.0], [0.0, 11.229, 0.0], [0.0, 0.0, 32.94]], "sites_fractional": [["Ge", 0.9769, 0.973, 0.4259], ["Ge", 0.254, 0.2848, 0.4164], ["Ge", 0.0261, 0.5343, 0.419], ["Ge", 0.2388, 0.7399, 0.4268], ["Ge", 0.5255, 0.0277, 0.428], ["Ge", 0.7196, 0.2623, 0.4326], ["Ge", 0.4835, 0.4852, 0.4264], ["Ge", 0.7557, 0.7517, 0.431], ["Ge", 0.372, 0.1251, 0.3849], ["Ge", 0.3762, 0.6302, 0.3838], ["Ge", 0.8667, 0.1347, 0.3895], ["Ge", 0.875, 0.6381, 0.3813], ["Si", 0.1233, 0.393, 0.3754], ["Si", 0.1273, 0.8749, 0.3832], ["Si", 0.6253, 0.3862, 0.3822], ["Si", 0.6324, 0.8831, 0.3862], ["Si", 0.2498, 0.0007, 0.3424], ["Si", 0.2567, 0.5078, 0.3389], ["Si", 0.7529, 0.0034, 0.3432], ["Si", 0.7527, 0.5045, 0.3418], ["Ge", 0.9977, 0.2508, 0.3424], ["Ge", 0.004, 0.7568, 0.3397], ["Ge", 0.5013, 0.2513, 0.3421], ["Ge", 0.5066, 0.757, 0.3434], ["Ge", 0.1264, 0.1236, 0.2983], ["Ge", 0.3736, 0.3764, 0.2983], ["Ge", 0.1264, 0.6236, 0.2983], ["Ge", 0.3736, 0.8764, 0.2983], ["Ge", 0.6264, 0.1236, 0.2983], ["Ge", 0.8736, 0.3764, 0.2983], ["Ge", 0.6264, 0.6236, 0.2983], ["Ge", 0.8736, 0.8764, 0.2983], ["Ge", 0.0014, 0.9986, 0.2547], ["Ge", 0.2486, 0.2514, 0.2547], ["Ge", 0.0014, 0.4986, 0.2547], ["Ge", 0.2486, 0.7514, 0.2547], ["Ge", 0.5014, 0.9986, 0.2547], ["Ge", 0.7486, 0.2514, 0.2547], ["Ge", 0.5014, 0.4986, 0.2547], ["Ge", 0.7486, 0.7514, 0.2547], ["Ge", 0.3736, 0.1236, 0.2121], ["Ge", 0.3736, 0.6236, 0.2121], ["Ge", 0.8736, 0.1236, 0.2121], ["Ge", 0.8736, 0.6236, 0.2121], ["Si", 0.1264, 0.3764, 0.2121], ["Si", 0.1264, 0.8764, 0.2121], ["Si", 0.6264, 0.3764, 0.2121], ["Si", 0.6264, 0.8764, 0.2121], ["Si", 0.2486, 0.9986, 0.1705], ["Si", 0.2486, 0.4986, 0.1705], ["Si", 0.7486, 0.9986, 0.1705], ["Si", 0.7486, 0.4986, 0.1705], ["Ge", 0.0014, 0.2514, 0.1704], ["Ge", 0.0014, 0.7514, 0.1704], ["Ge", 0.5014, 0.2514, 0.1704], ["Ge", 0.5014, 0.7514, 0.1704], ["Ge", 0.1264, 0.1236, 0.1278], ["Ge", 0.3736, 0.3764, 0.1278], ["Ge", 0.1264, 0.6236, 0.1278], ["Ge", 0.3736, 0.8764, 0.1278], ["Ge", 0.6264, 0.1236, 0.1278], ["Ge", 0.8736, 0.3764, 0.1278], ["Ge", 0.6264, 0.6236, 0.1278], ["Ge", 0.8736, 0.8764, 0.1278], ["Ge", 0.0098, 0.9963, 0.0826], ["Ge", 0.2477, 0.2486, 0.0843], ["Ge", 0.9937, 0.5064, 0.0812], ["Ge", 0.2437, 0.7539, 0.0826], ["Ge", 0.5082, 0.9977, 0.0846], ["Ge", 0.7463, 0.2547, 0.0835], ["Ge", 0.4949, 0.5044, 0.0874], ["Ge", 0.7553, 0.7472, 0.0821], ["Ge", 0.3737, 0.1145, 0.0435], ["Ge", 0.3651, 0.6169, 0.0435], ["Ge", 0.874, 0.1219, 0.0431], ["Ge", 0.8616, 0.6185, 0.0314], ["Si", 0.1329, 0.3887, 0.0427], ["Si", 0.1354, 0.8797, 0.0348], ["Si", 0.6168, 0.389, 0.0454], ["Si", 0.6416, 0.8839, 0.0411], ["Si", 0.311, 0.9601, 0.997], ["Si", 0.2677, 0.4832, 0.9962], ["Si", 0.778, 0.9905, 0.9956], ["Si", 0.6864, 0.5157, 0.9926], ["Ge", 0.02, 0.2433, 0.0086], ["Ge", 0.9824, 0.7748, 0.993], ["Ge", 0.4715, 0.2773, 0.0078], ["Ge", 0.5079, 0.7436, 0.0105], ["O", 0.0689, 0.2769, 0.8832], ["O", 0.9443, 0.4783, 0.4589], ["O", 0.039, 0.4601, 0.728], ["Al", 0.3981, 0.8546, 0.7812], ["Ta", 0.2172, 0.3168, 0.8559], ["O", 0.6784, 0.4964, 0.7857], ["O", 0.6083, 0.4776, 0.5457], ["Al", 0.7252, 0.83, 0.834], ["Al", 0.0423, 0.6017, 0.7119], ["O", 0.1608, 0.4002, 0.5745], ["O", 0.2605, 0.4693, 0.8632], ["Al", 0.7408, 0.4693, 0.5801], ["Ta", 0.9288, 0.9548, 0.8582], ["O", 0.6267, 0.324, 0.7203], ["Al", 0.9312, 0.8146, 0.7597], ["O", 0.3334, 0.5484, 0.5428], ["O", 0.3745, 0.3753, 0.432], ["O", 0.6466, 0.2194, 0.8878], ["O", 0.4258, 0.3655, 0.5913], ["O", 0.8135, 0.5183, 0.5311], ["O", 0.7099, 0.647, 0.4666], ["O", 0.8261, 0.845, 0.7201], ["Al", 0.8185, 0.2803, 0.5232], ["Al", 0.1229, 0.6215, 0.9215], ["O", 0.8711, 0.4561, 0.6162], ["O", 0.7276, 0.513, 0.701], ["O", 0.8123, 0.8513, 0.8783], ["Al", 0.2644, 0.1971, 0.4994], ["Ta", 0.4425, 0.4248, 0.5391], ["Al", 0.5891, 0.9167, 0.565], ["O", 0.2729, 0.7371, 0.5972], ["O", 0.4899, 0.733, 0.7672], ["O", 0.3287, 0.8148, 0.8263], ["O", 0.2106, 0.6953, 0.8824], ["O", 0.8298, 0.0978, 0.7478], ["Al", 0.0117, 0.356, 0.7628], ["O", 0.736, 0.347, 0.481], ["O", 0.6717, 0.7381, 0.6787], ["O", 0.4583, 0.3929, 0.6768], ["O", 0.7736, 0.3058, 0.5735], ["O", 0.0653, 0.6228, 0.6119], ["O", 0.8507, 0.3357, 0.7668], ["O", 0.8686, 0.2618, 0.9333], ["O", 0.7297, 0.0837, 0.9622], ["O", 0.6016, 0.6313, 0.9824], ["Ta", 0.3613, 0.0763, 0.9032], ["O", 0.0068, 0.2276, 0.6029], ["O", 0.2221, 0.0519, 0.7679], ["Al", 0.7626, 0.9836, 0.7173], ["O", 0.2735, 0.5209, 0.6313], ["Al", 0.7857, 0.6024, 0.8013], ["O", 0.4873, 0.148, 0.661], ["O", 0.2765, 0.8314, 0.745], ["O", 0.2499, 0.2468, 0.6456], ["Al", 0.0751, 0.2786, 0.5583], ["Ta", 0.961, 0.4231, 0.8583], ["O", 0.6133, 0.0209, 0.7037], ["Al", 0.0724, 0.0784, 0.7766], ["Ta", 0.5943, 0.0818, 0.8499], ["O", 0.402, 0.8505, 0.9868], ["Ta", 0.8151, 0.1844, 0.8043], ["O", 0.2645, 0.2477, 0.8083], ["O", 0.0353, 0.2065, 0.7476], ["O", 0.7019, 0.4169, 0.9569], ["Ta", 0.1766, 0.5648, 0.5723], ["Al", 0.9173, 0.6024, 0.627], ["O", 0.2493, 0.6075, 0.7938], ["O", 0.3631, 0.3788, 0.9867], ["O", 0.9787, 0.0422, 0.9029], ["O", 0.7806, 0.0672, 0.847], ["O", 0.8736, 0.8916, 0.9812], ["O", 0.2714, 0.0482, 0.4857], ["Al", 0.0888, 0.2104, 0.6492], ["O", 0.0559, 0.7192, 0.7487], ["O", 0.6486, 0.1851, 0.8028], ["O", 0.0426, 0.7327, 0.9468], ["Al", 0.9386, 0.1446, 0.7062], ["O", 0.9819, 0.9659, 0.5462], ["O", 0.4301, 0.1104, 0.8367], ["Al", 0.7327, 0.4151, 0.7438], ["O", 0.0853, 0.1884, 0.9654], ["O", 0.812, 0.0653, 0.6725], ["Al", 0.3487, 0.3817, 0.6373], ["Al", 0.4667, 0.0732, 0.719], ["O", 0.9261, 0.6445, 0.6786], ["O", 0.311, 0.7934, 0.4684], ["O", 0.9742, 0.0938, 0.8169], ["Al", 0.6299, 0.4074, 0.6702], ["Al", 0.4725, 0.35, 0.7297], ["Ta", 0.1846, 0.9484, 0.7118], ["O", 0.5285, 0.4911, 0.4782], ["O", 0.0715, 0.5793, 0.5298], ["O", 0.1284, 0.6346, 0.4423], ["Al", 0.2954, 0.6152, 0.8435], ["O", 0.7099, 0.2732, 0.6465], ["O", 0.4208, 0.2091, 0.7441], ["O", 0.4404, 0.9107, 0.5467], ["Ta", 0.5261, 0.5928, 0.7937], ["O", 0.8872, 0.5518, 0.8353], ["Al", 0.357, 0.9185, 0.4973], ["Al", 0.7902, 0.6761, 0.7068], ["Al", 0.8681, 0.3002, 0.6227], ["Ta", 0.6531, 0.1116, 0.6506], ["O", 0.3831, 0.2888, 0.5141], ["Al", 0.2107, 0.69, 0.7537], ["O", 0.8462, 0.3018, 0.8459], ["O", 0.8536, 0.8658, 0.8033], ["O", 0.5433, 0.2303, 0.9636], ["O", 0.1947, 0.8342, 0.6712], ["O", 0.6259, 0.4983, 0.6249], ["O", 0.2171, 0.8941, 0.5354], ["Ta", 0.6226, 0.6751, 0.6309], ["O", 0.0661, 0.3865, 0.8145], ["O", 0.6723, 0.6893, 0.8212], ["O", 0.2047, 0.6226, 0.7028], ["O", 0.155, 0.1619, 0.5375], ["O", 0.0664, 0.8709, 0.8436], ["O", 0.5761, 0.7881, 0.5946], ["O", 0.9492, 0.2663, 0.6715], ["O", 0.6211, 0.1458, 0.4458], ["Ta", 0.8575, 0.9721, 0.5111], ["O", 0.457, 0.4716, 0.7619], ["O", 0.7799, 0.6591, 0.6076], ["O", 0.3092, 0.0448, 0.9569], ["O", 0.1794, 0.2646, 0.4619], ["O", 0.6317, 0.0315, 0.6029], ["Al", 0.3081, 0.8864, 0.5776], ["O", 0.6045, 0.9273, 0.8302], ["O", 0.7198, 0.9122, 0.5349], ["O", 0.0346, 0.9495, 0.7458], ["O", 0.3253, 0.0352, 0.6942], ["O", 0.8545, 0.877, 0.4555], ["Ta", 0.7002, 0.244, 0.939], ["Al", 0.9569, 0.4906, 0.5107], ["O", 0.2538, 0.9741, 0.8822], ["Al", 0.1272, 0.0101, 0.5182], ["O", 0.0269, 0.5111, 0.9007], ["O", 0.0223, 0.0115, 0.4753], ["O", 0.4521, 0.5906, 0.8427], ["O", 0.8202, 0.1308, 0.5084], ["O", 0.4451, 0.9978, 0.7661], ["Al", 0.684, 0.5129, 0.4959], ["Al", 0.3535, 0.128, 0.7872], ["O", 0.9676, 0.3365, 0.5253], ["O", 0.5199, 0.0279, 0.902], ["O", 0.4932, 0.9537, 0.4717], ["O", 0.2119, 0.5481, 0.9582], ["Al", 0.9995, 0.1854, 0.9207], ["O", 0.0822, 0.0792, 0.6812], ["O", 0.4452, 0.6834, 0.658], ["Ta", 0.2848, 0.6819, 0.6526], ["Al", 0.3383, 0.1083, 0.6457], ["Al", 0.2114, 0.8405, 0.8589], ["O", 0.8436, 0.657, 0.757], ["O", 0.312, 0.2358, 0.895], ["O", 0.308, 0.0053, 0.6104]]}, "structure_after_r2scan": {"lattice_angstrom": [[11.229, 0.0, 0.0], [0.0, 11.229, 0.0], [0.0, 0.0, 32.94]], "sites_fractional": [["Ge", 0.9748, 0.9649, 0.4253], ["Ge", 0.2531, 0.2776, 0.4167], ["Ge", 0.0239, 0.5264, 0.419], ["Ge", 0.2346, 0.7318, 0.4254], ["Ge", 0.5221, 0.0183, 0.4281], ["Ge", 0.716, 0.2502, 0.4307], ["Ge", 0.4792, 0.477, 0.4257], ["Ge", 0.7523, 0.7397, 0.4298], ["Ge", 0.371, 0.1197, 0.3854], ["Ge", 0.3747, 0.625, 0.3838], ["Ge", 0.866, 0.1275, 0.39], ["Ge", 0.8738, 0.6294, 0.381], ["Si", 0.1237, 0.3866, 0.3762], ["Si", 0.1253, 0.8707, 0.3832], ["Si", 0.6233, 0.3804, 0.3823], ["Si", 0.6289, 0.8758, 0.3867], ["Si", 0.2477, 0.9991, 0.342], ["Si", 0.2545, 0.5039, 0.3387], ["Si", 0.7501, 0.9986, 0.3432], ["Si", 0.7492, 0.5003, 0.3411], ["Ge", 0.9961, 0.2481, 0.3422], ["Ge", 0.0013, 0.753, 0.3394], ["Ge", 0.4988, 0.248, 0.3418], ["Ge", 0.5034, 0.7535, 0.3426], ["Ge", 0.1264, 0.1236, 0.2983], ["Ge", 0.3736, 0.3764, 0.2983], ["Ge", 0.1264, 0.6236, 0.2983], ["Ge", 0.3736, 0.8764, 0.2983], ["Ge", 0.6264, 0.1236, 0.2983], ["Ge", 0.8736, 0.3764, 0.2983], ["Ge", 0.6264, 0.6236, 0.2983], ["Ge", 0.8736, 0.8764, 0.2983], ["Ge", 0.0014, 0.9986, 0.2547], ["Ge", 0.2486, 0.2514, 0.2547], ["Ge", 0.0014, 0.4986, 0.2547], ["Ge", 0.2486, 0.7514, 0.2547], ["Ge", 0.5014, 0.9986, 0.2547], ["Ge", 0.7486, 0.2514, 0.2547], ["Ge", 0.5014, 0.4986, 0.2547], ["Ge", 0.7486, 0.7514, 0.2547], ["Ge", 0.3736, 0.1236, 0.2121], ["Ge", 0.3736, 0.6236, 0.2121], ["Ge", 0.8736, 0.1236, 0.2121], ["Ge", 0.8736, 0.6236, 0.2121], ["Si", 0.1264, 0.3764, 0.2121], ["Si", 0.1264, 0.8764, 0.2121], ["Si", 0.6264, 0.3764, 0.2121], ["Si", 0.6264, 0.8764, 0.2121], ["Si", 0.2486, 0.9986, 0.1705], ["Si", 0.2486, 0.4986, 0.1705], ["Si", 0.7486, 0.9986, 0.1705], ["Si", 0.7486, 0.4986, 0.1705], ["Ge", 0.0014, 0.2514, 0.1704], ["Ge", 0.0014, 0.7514, 0.1704], ["Ge", 0.5014, 0.2514, 0.1704], ["Ge", 0.5014, 0.7514, 0.1704], ["Ge", 0.1264, 0.1236, 0.1278], ["Ge", 0.3736, 0.3764, 0.1278], ["Ge", 0.1264, 0.6236, 0.1278], ["Ge", 0.3736, 0.8764, 0.1278], ["Ge", 0.6264, 0.1236, 0.1278], ["Ge", 0.8736, 0.3764, 0.1278], ["Ge", 0.6264, 0.6236, 0.1278], ["Ge", 0.8736, 0.8764, 0.1278], ["Ge", 0.0126, 0.9935, 0.083], ["Ge", 0.2508, 0.2444, 0.0843], ["Ge", 0.9949, 0.5036, 0.0812], ["Ge", 0.245, 0.7518, 0.0826], ["Ge", 0.5091, 0.9967, 0.084], ["Ge", 0.7453, 0.2547, 0.0849], ["Ge", 0.4964, 0.5025, 0.0873], ["Ge", 0.7557, 0.747, 0.0812], ["Ge", 0.3751, 0.1117, 0.0417], ["Ge", 0.3666, 0.6146, 0.0429], ["Ge", 0.8703, 0.1191, 0.0455], ["Ge", 0.8624, 0.6153, 0.0309], ["Si", 0.1364, 0.3839, 0.0429], ["Si", 0.1353, 0.875, 0.0338], ["Si", 0.6181, 0.3854, 0.0454], ["Si", 0.6423, 0.8843, 0.0392], ["Si", 0.3089, 0.9558, 0.9963], ["Si", 0.2714, 0.4758, 0.9968], ["Si", 0.7864, 0.9908, 0.9954], ["Si", 0.6898, 0.5102, 0.9929], ["Ge", 0.0183, 0.2362, 0.012], ["Ge", 0.9839, 0.7677, 0.9923], ["Ge", 0.4758, 0.2741, 0.0075], ["Ge", 0.5104, 0.7399, 0.0099], ["O", 0.0699, 0.2449, 0.8833], ["O", 0.9433, 0.4664, 0.4588], ["O", 0.0364, 0.4281, 0.7328], ["Al", 0.3942, 0.8251, 0.7811], ["Ta", 0.2076, 0.3003, 0.8516], ["O", 0.6714, 0.462, 0.7851], ["O", 0.6042, 0.4526, 0.5449], ["Al", 0.7175, 0.7969, 0.8343], ["Al", 0.0362, 0.5673, 0.7146], ["O", 0.155, 0.3752, 0.5734], ["O", 0.259, 0.448, 0.8628], ["Al", 0.7346, 0.4397, 0.5791], ["Ta", 0.9199, 0.9242, 0.8595], ["O", 0.6193, 0.2919, 0.7185], ["Al", 0.9251, 0.782, 0.7608], ["O", 0.3278, 0.5231, 0.5422], ["O", 0.3609, 0.3796, 0.4343], ["O", 0.6433, 0.2037, 0.8866], ["O", 0.4223, 0.3395, 0.5895], ["O", 0.8084, 0.4991, 0.5317], ["O", 0.7107, 0.633, 0.466], ["O", 0.8249, 0.8104, 0.7196], ["Al", 0.8132, 0.2571, 0.5212], ["Al", 0.1194, 0.6035, 0.9218], ["O", 0.8647, 0.4298, 0.6156], ["O", 0.7214, 0.4812, 0.7009], ["O", 0.8045, 0.8182, 0.8787], ["Al", 0.2598, 0.1751, 0.4982], ["Ta", 0.4386, 0.4013, 0.5373], ["Al", 0.5866, 0.8879, 0.5641], ["O", 0.2656, 0.7076, 0.5966], ["O", 0.4874, 0.7051, 0.7667], ["O", 0.3216, 0.7837, 0.8257], ["O", 0.2075, 0.6715, 0.8822], ["O", 0.8284, 0.0632, 0.7433], ["Al", 0.0021, 0.3264, 0.7679], ["O", 0.7354, 0.3312, 0.4797], ["O", 0.6614, 0.7048, 0.6821], ["O", 0.4529, 0.3625, 0.6749], ["O", 0.7694, 0.2796, 0.572], ["O", 0.0632, 0.593, 0.6139], ["O", 0.8419, 0.2989, 0.7633], ["O", 0.8719, 0.2758, 0.9176], ["O", 0.7547, 0.0911, 0.9603], ["O", 0.6027, 0.6236, 0.9825], ["Ta", 0.3542, 0.0579, 0.9], ["O", 0.0006, 0.2023, 0.6018], ["O", 0.2184, 0.0218, 0.77], ["Al", 0.761, 0.9488, 0.7127], ["O", 0.2689, 0.4902, 0.6309], ["Al", 0.7801, 0.5622, 0.8039], ["O", 0.4808, 0.117, 0.6611], ["O", 0.2725, 0.801, 0.7447], ["O", 0.2443, 0.2155, 0.6439], ["Al", 0.0683, 0.2552, 0.5572], ["Ta", 0.9437, 0.3807, 0.8689], ["O", 0.6098, 0.9903, 0.7022], ["Al", 0.0684, 0.0437, 0.7781], ["Ta", 0.5914, 0.0499, 0.8508], ["O", 0.3998, 0.8456, 0.9869], ["Ta", 0.8086, 0.1466, 0.8012], ["O", 0.2668, 0.227, 0.8063], ["O", 0.0304, 0.1766, 0.7516], ["O", 0.7107, 0.412, 0.9567], ["Ta", 0.172, 0.5399, 0.5721], ["Al", 0.9146, 0.5738, 0.6287], ["O", 0.2508, 0.5768, 0.7929], ["O", 0.3689, 0.3747, 0.9855], ["O", 0.9638, 0.0206, 0.9031], ["O", 0.7706, 0.0332, 0.8473], ["O", 0.8776, 0.8889, 0.9808], ["O", 0.2663, 0.0259, 0.4853], ["Al", 0.0827, 0.1797, 0.6478], ["O", 0.0513, 0.687, 0.7507], ["O", 0.6412, 0.1464, 0.8016], ["O", 0.0379, 0.7179, 0.9457], ["Al", 0.9409, 0.1226, 0.7082], ["O", 0.979, 0.9458, 0.5458], ["O", 0.4247, 0.08, 0.8366], ["Al", 0.724, 0.3816, 0.743], ["O", 0.059, 0.1726, 0.9668], ["O", 0.8023, 0.0278, 0.6671], ["Al", 0.3442, 0.3513, 0.6353], ["Al", 0.4641, 0.0423, 0.7182], ["O", 0.9213, 0.6078, 0.681], ["O", 0.3153, 0.7758, 0.4668], ["O", 0.9635, 0.0537, 0.8164], ["Al", 0.6238, 0.3775, 0.6691], ["Al", 0.4657, 0.3193, 0.7281], ["Ta", 0.1797, 0.9171, 0.712], ["O", 0.5268, 0.4783, 0.4776], ["O", 0.0649, 0.5587, 0.5307], ["O", 0.1209, 0.632, 0.4421], ["Al", 0.2938, 0.5934, 0.8429], ["O", 0.7054, 0.2455, 0.6453], ["O", 0.4166, 0.1781, 0.743], ["O", 0.4378, 0.8791, 0.5459], ["Ta", 0.5208, 0.5627, 0.7925], ["O", 0.8617, 0.5008, 0.8424], ["Al", 0.3564, 0.899, 0.4968], ["Al", 0.7843, 0.6417, 0.7086], ["Al", 0.8618, 0.273, 0.6219], ["Ta", 0.6475, 0.0825, 0.6486], ["O", 0.3814, 0.265, 0.5121], ["Al", 0.2068, 0.6596, 0.7536], ["O", 0.8443, 0.26, 0.8391], ["O", 0.8458, 0.8351, 0.8038], ["O", 0.552, 0.2271, 0.9631], ["O", 0.1848, 0.8045, 0.6714], ["O", 0.6241, 0.4724, 0.6241], ["O", 0.2142, 0.8708, 0.5349], ["Ta", 0.6215, 0.6487, 0.6321], ["O", 0.0524, 0.3574, 0.8196], ["O", 0.6677, 0.656, 0.8211], ["O", 0.1966, 0.5916, 0.7031], ["O", 0.1508, 0.1402, 0.5368], ["O", 0.0597, 0.8431, 0.8449], ["O", 0.5755, 0.7628, 0.5959], ["O", 0.9447, 0.2369, 0.671], ["O", 0.6105, 0.1424, 0.445], ["Ta", 0.8549, 0.9503, 0.5104], ["O", 0.4519, 0.4422, 0.7598], ["O", 0.7802, 0.6413, 0.6119], ["O", 0.3028, 0.035, 0.955], ["O", 0.1766, 0.246, 0.4612], ["O", 0.6221, 0.0067, 0.6005], ["Al", 0.3049, 0.8558, 0.5768], ["O", 0.5938, 0.8926, 0.8331], ["O", 0.7183, 0.8865, 0.5343], ["O", 0.0324, 0.9162, 0.7467], ["O", 0.3196, 0.0042, 0.6943], ["O", 0.8522, 0.8642, 0.4534], ["Ta", 0.7002, 0.2404, 0.9361], ["Al", 0.951, 0.4705, 0.5105], ["O", 0.2488, 0.9488, 0.8813], ["Al", 0.1244, 0.9875, 0.518], ["O", 0.029, 0.4875, 0.9014], ["O", 0.0199, 0.9931, 0.4754], ["O", 0.4497, 0.5643, 0.8418], ["O", 0.8146, 0.1081, 0.5067], ["O", 0.4411, 0.9677, 0.7656], ["Al", 0.681, 0.4975, 0.4953], ["Al", 0.3506, 0.1006, 0.7868], ["O", 0.9616, 0.3152, 0.5242], ["O", 0.5165, 0.014, 0.9033], ["O", 0.4918, 0.9461, 0.4726], ["O", 0.211, 0.5387, 0.9592], ["Al", 0.9898, 0.1638, 0.9197], ["O", 0.0773, 0.0539, 0.6823], ["O", 0.435, 0.6569, 0.6578], ["Ta", 0.2756, 0.6507, 0.6524], ["Al", 0.3334, 0.0765, 0.6456], ["Al", 0.2062, 0.8152, 0.8588], ["O", 0.8381, 0.6226, 0.7594], ["O", 0.3026, 0.2136, 0.8911], ["O", 0.3047, 0.9718, 0.6108]]}, "definitions": "The barrier for holes is the channel's valence edge less the insulator's, and that for electrons is the insulator's conduction edge less the channel's. By our own rule, the glass's valence edge passes over one filled level for every 20 anions, which in oxides usually puts it 0.2 to 0.7 eV under the highest, and with nitrogen can put it further. Its conduction edge passes over up to as many empty levels that are spread over fewer than ten atoms.", "run_times": ["r²SCAN and HSE06 on the channel's crystal in our DFT code (8 atoms): 227 s on 16 vCPUs (AMD EPYC).", "melt, quench and vibrations of the glass with PET-MAD, 6 runs (112 atoms): 2,034 to 2,178 s each on 4 vCPUs (AMD EPYC).", "r²SCAN relaxation of the glass in our DFT code, 6 runs (112 atoms): 104 to 454 s each on 16 vCPUs (AMD EPYC, Intel Xeon).", "levels of the glass in our DFT code, once with HSE06 and twice with dielectric-dependent PBE0, 6 runs (112 atoms): 170 to 621 s each on 16 vCPUs (AMD EPYC, Intel Xeon).", "melt and quench of the insulator on the channel with PET-MAD, 10 runs (244 atoms): 523 to 1,383 s each on 16 vCPUs (Intel Xeon).", "r²SCAN relaxation of the stack in our DFT code, 10 runs (244 atoms): 176 to 555 s each on 16 vCPUs (AMD EPYC, Intel Xeon)."]}